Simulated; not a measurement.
{"formula": "CrPd15Sn4", "space_group": "P4/mmm", "property": "Bader charges", "method": {"name": "r²SCAN, with Bader's analysis of the density", "program": "our DFT code", "known_error": "In our tests on over 100 crystals, our DFT code's and VASP's mean charges of an element differed by 0.01 e in the median, and by about 0.3 e at most, in perchlorates, where our DFT code's match a calculation with all the electrons."}, "notes": ["A Bader charge is not an oxidation state: in a salt it's usually smaller, and in an alloy it also counts how the atoms share the space.", "Our own script averages the atoms' charges, and gives any maximum of the density on a bond between two like atoms of a non-metal or metalloid to those atoms.", "Electrons between the atoms, as in an electride, count as an atom's unless the density has a maximum there.", "The values leave out spin–orbit coupling.", "The remaining notes are on the crystal's structure and ground state.", "r²SCAN puts the magnetic metals Cr, Fe and Co too low in energy beside many of their compounds, so one that has been made can seem unstable, most of all where that element is among its competing phases.", "r²SCAN can give a metal moments that are too large, or that the real one lacks, and can choose the wrong order."], "structure": {"cell": {"a": 3.993, "c": 19.793}, "sites": [["Cr", "1a", 0, 0, 0], ["Pd", "1c", 0.5, 0.5, 0], ["Pd", "2e", 0, 0.5, 0.5], ["Pd", "2h", 0.5, 0.5, 0.1964], ["Pd", "2h", 0.5, 0.5, 0.3985], ["Pd", "4i", 0, 0.5, 0.0959], ["Pd", "4i", 0, 0.5, 0.2973], ["Sn", "2g", 0, 0, 0.1964], ["Sn", "2g", 0, 0, 0.3989]], "relaxed_in": "r²SCAN", "starting_structure": "a calculated one from the Alexandria database"}, "values": {"mean_charges_e": {"Cr": 1.03, "Pd": -0.3, "Sn": 0.87}, "mean_basin_volumes_Å3": {"Cr": 11.0, "Pd": 16.2, "Sn": 15.4}}, "ground_state": {"method": "r²SCAN", "program": "our DFT code", "energy_above_hull_meV_per_atom": 12, "magnetic_order": "antiferromagnetic"}, "run_times": {"this_property": ["Our DFT code, r²SCAN single point with Bader charges (40 atoms, 200 k-points, spin-polarised): 7.3 min on 16 vCPUs (Intel Xeon)."]}}